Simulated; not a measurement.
{"material": "amorphous SiO₂/largely crystalline HfO₂ with an oxide layer of 75% Sr and 25% Eu", "family": "dipole layers between amorphous silica and largely crystalline hafnia", "design": {"dopant": "Eu", "codopant": "Sr", "share": 75}, "added_cations_1e14_per_cm2": {"Eu": 1.81, "Sr": 5.44}, "method": "Learned potentials made this structure. NEP89 quenched the two films, and PET-MAD relaxed them, and then, with every mass set to 25 u, melted the middle of the stack at 5000 K, held it at 3200 K for 4.5 ps, cooled it to 1400 K in 9 ps and then to 100 K, and relaxed it. r²SCAN in VASP at 420 eV (PAW, Γ point, dipole correction) then relaxed it for up to 12 steps, towards 0.12 eV/Å. Atoms tagged 0 stayed where the potentials put them, and those tagged 2 moved as one body. A threshold shift is the vacuum step of a blank, which is the same stack with a layer of HfO₂, less this stack's. The learned potential is poor for open 4f shells, so it melted Y in place of Eu, and only the DFT relaxation tells the two apart. There Eu is trivalent, with its 4f electrons held in the core, so their levels are left out of the gap. Our DFT code has no PAW file of Eu, Gd or Yb with 4f in the core, so VASP calculated these cells. The undoped ones are our DFT code's.", "check_against_measurements": "This method missed its check: for six elements, differences between mean shifts were 0.32 V off, where 0.25 was allowed and predicting no change gives 0.44. That supports a large change's direction, and not its size. The other quantities are unchecked. No measured shift was compared for Eu. Measured with Sr alone, in other stacks: the most negative of five caps of unknown dose (Kirsch et al., Applied Physics Letters, 2008), whose shifts were 0.25 to 0.6 V in size (Sivasubramani et al., VLSI Symposium 2007).", "limits": "There is no silicon channel, gate metal or fixed charge, and the layer was put at the interface by hand. The potentials have no explicit long-range electrostatics. PET-MAD's energies favour large dipoles more than r²SCAN's do, so it probably exaggerates differences between layers. The slab's free faces can set its gap. The melt's height is fixed by an assumed volume for each oxide, which the added thickness mostly repeats.", "note": "This is one small glass. Its step scatters from glass to glass by 0.6 to 1.2 V, depending on the layer, so only the mean of many is a prediction. A state's shares are of its weight inside VASP's PAW spheres, and another division would give other shares.", "zero_of_the_shifts": "The blank only adds HfO₂ to HfO₂, which should shift nothing, yet its vacuum step lies 0.26 ± 0.05 V from that of the stack with no layer, for an unknown cause. So the zero of these shifts is unsure by about that much, and those from the blank were mostly more negative than the measured ones.", "threshold_shift_of_all_cells_V": {"mean": -1.008, "standard_error": 0.083, "cells": 128, "mean_from_the_stack_with_no_layer": -0.743}, "r2SCAN": {"vacuum_step_hafnia_less_silica_eV": -0.586, "slab_gap_eV": 4.235, "highest_filled_state_shares": {"Si": 0.0, "O": 0.91, "Hf": 0.08, "Sr": 0.01, "Eu": 0.01}, "lowest_empty_state_shares": {"Si": 0.14, "O": 0.46, "Hf": 0.11, "Sr": 0.13, "Eu": 0.17}, "threshold_shift_V": -1.108, "largest_force_left_eV_per_angstrom": 0.356, "dopants": {"Eu": {"effective_coordination_number": 5.89, "oxygen_bond_angstrom": 2.305, "share_of_its_oxygens_on_Si": 0.54, "share_of_its_oxygens_on_Hf": 0.54}, "Sr": {"effective_coordination_number": 5.06, "oxygen_bond_angstrom": 2.518, "share_of_its_oxygens_on_Si": 0.68, "share_of_its_oxygens_on_Hf": 0.48}}, "Si_O_Si_bridges": 40, "oxygens_on_one_Si": 16, "O_O_bonds": 0}, "structure_from_the_learned_potentials": {"cell_angstrom": [10.5, 10.5, 29.0], "elements": "Si O O O O O Si O O O O O Si Si O Si O O O Si O O O Si O Si Si Si O O Si Si O Si Si Si O O O Si Si O Si O O Si O O O O O Si O Si O O O O Si O Si O Si O O O O O O O O O O O O O O O Hf Hf O O O O O Hf Hf Hf Hf O O O O O O O Hf O Hf Hf O Hf O Hf Hf O O O O O Hf O O O O O O Hf O O O Hf O O Hf Hf O Hf O O Hf O Hf Hf O Hf O O O O O O Hf Hf O O O O O O Sr Eu Sr O Sr Sr Sr Eu O O Sr", "tags": "11011111001111111000010010000111011000100000100000101010101000101110011111122212122121211121221121222221222111211212211212111112221221221112221111111111111111111", "positions_angstrom": [[10.047, 1.563, 11.609], [1.309, 6.894, 18.57], [5.498, 1.942, 7.685], [4.524, 9.767, 10.844], [0.237, 2.566, 12.628], [3.593, 7.531, 9.891], [2.403, 6.593, 9.349], [1.334, 10.303, 14.245], [8.62, 5.064, 6.586], [3.021, 6.167, 7.892], [2.903, 0.817, 12.168], [8.959, 5.394, 11.888], [4.878, 8.284, 10.396], [7.092, 1.422, 12.566], [4.306, 5.278, 12.54], [8.512, 5.826, 13.471], [6.508, 5.379, 10.828], [2.45, 4.68, 5.683], [6.457, 4.384, 7.914], [3.416, 8.642, 6.146], [3.221, 0.674, 7.325], [8.38, 5.786, 9.105], [1.993, 8.897, 6.942], [6.089, 3.212, 6.863], [1.812, 4.728, 14.11], [8.752, 9.887, 7.208], [2.376, 6.126, 6.377], [6.188, 8.374, 7.697], [5.011, 3.895, 5.86], [3.826, 1.632, 9.834], [2.775, 4.617, 15.398], [4.241, 0.79, 11.194], [9.232, 0.253, 5.908], [7.994, 6.064, 10.659], [2.084, 10.382, 15.738], [0.744, 7.982, 7.469], [3.233, 3.182, 7.678], [9.786, 8.64, 7.38], [1.086, 7.597, 9.017], [7.53, 5.58, 7.701], [8.826, 3.444, 6.487], [0.48, 1.343, 7.526], [0.002, 1.269, 5.966], [3.533, 9.895, 5.116], [1.837, 5.633, 10.462], [3.462, 3.5, 6.079], [7.404, 2.807, 6.015], [4.726, 8.61, 7.08], [8.807, 0.345, 8.527], [3.287, 2.171, 5.172], [9.039, 7.386, 13.67], [3.953, 1.818, 8.227], [8.408, 1.525, 11.591], [2.821, 0.724, 5.719], [4.128, 3.784, 15.049], [9.991, 2.781, 5.559], [5.607, 1.418, 11.775], [9.069, 2.975, 8.029], [5.676, 5.88, 12.126], [6.768, 6.92, 7.279], [9.789, 1.638, 8.586], [0.836, 6.633, 6.539], [1.687, 10.22, 12.644], [7.237, 9.408, 7.034], [7.313, 0.042, 13.351], [10.416, 1.896, 10.04], [8.878, 4.957, 14.738], [3.229, 7.18, 5.465], [1.272, 0.677, 5.205], [8.137, 7.624, 11.023], [7.002, 2.746, 13.487], [6.052, 8.42, 9.299], [1.624, 4.254, 19.24], [9.391, 5.501, 20.079], [8.878, 2.054, 20.27], [10.074, 5.467, 23.835], [2.017, 5.473, 23.874], [7.585, 3.725, 22.066], [2.815, 5.504, 18.117], [0.869, 0.218, 23.455], [5.674, 10.003, 17.828], [10.112, 3.717, 21.877], [2.018, 8.967, 23.874], [7.439, 9.063, 16.29], [4.819, 5.479, 23.816], [9.987, 0.259, 19.771], [3.45, 8.972, 22.339], [10.341, 3.65, 19.73], [5.557, 9.752, 15.803], [3.577, 8.911, 20.219], [4.82, 1.978, 23.817], [0.742, 1.717, 19.338], [10.111, 7.219, 21.878], [4.86, 7.224, 21.857], [3.791, 7.394, 18.175], [9.405, 3.47, 17.98], [8.702, 5.475, 22.362], [4.053, 5.509, 20.077], [8.702, 1.975, 22.362], [0.87, 7.22, 23.456], [7.587, 7.227, 22.066], [6.11, 0.227, 23.449], [4.819, 8.976, 23.813], [2.349, 8.829, 18.419], [0.871, 3.719, 23.456], [2.331, 0.219, 22.056], [4.859, 3.722, 21.861], [6.835, 6.023, 13.313], [9.135, 7.638, 17.939], [4.12, 3.831, 18.06], [6.112, 3.726, 23.449], [8.592, 0.327, 18.286], [6.147, 9.115, 20.068], [7.259, 5.477, 23.879], [1.879, 4.06, 16.667], [2.334, 3.722, 22.059], [10.074, 8.975, 23.834], [5.86, 2.864, 15.105], [6.908, 4.07, 19.146], [2.021, 1.968, 23.874], [0.804, 9.196, 19.642], [6.112, 7.227, 23.446], [6.559, 7.082, 18.527], [1.212, 9.413, 16.757], [5.047, 7.39, 19.756], [10.146, 7.354, 19.639], [1.91, 1.42, 16.126], [3.451, 1.972, 22.342], [7.262, 1.978, 23.884], [7.584, 0.228, 22.067], [5.101, 3.583, 19.756], [7.259, 8.978, 23.88], [3.45, 5.474, 22.342], [4.795, 0.162, 19.637], [2.331, 7.222, 22.055], [8.702, 8.978, 22.36], [8.827, 8.933, 20.205], [3.473, 9.542, 15.65], [6.093, 1.706, 19.435], [4.858, 0.225, 21.861], [10.079, 1.969, 23.83], [10.11, 0.215, 21.875], [7.437, 8.941, 18.399], [7.739, 2.3, 18.419], [2.052, 8.694, 12.355], [5.318, 1.065, 15.149], [3.71, 2.007, 20.207], [3.192, 0.162, 18.346], [0.26, 0.058, 11.866], [7.08, 2.946, 16.619], [7.964, 5.434, 17.433], [7.173, 8.48, 12.975], [2.356, 3.835, 11.974], [5.55, 8.394, 14.357], [3.433, 7.433, 14.034], [0.151, 7.522, 11.402], [0.048, 3.188, 15.048], [2.452, 2.272, 18.111], [5.414, 7.53, 11.749], [3.188, 6.049, 16.061], [9.677, 8.638, 15.768]]}, "structure_after_r2SCAN": {"cell_angstrom": [10.5, 10.5, 29.0], "elements": "Si O O O O O Si O O O O O Si Si O Si O O O Si O O O Si O Si Si Si O O Si Si O Si Si Si O O O Si Si O Si O O Si O O O O O Si O Si O O O O Si O Si O Si O O O O O O O O O O O O O O O Hf Hf O O O O O Hf Hf Hf Hf O O O O O O O Hf O Hf Hf O Hf O Hf Hf O O O O O Hf O O O O O O Hf O O O Hf O O Hf Hf O Hf O O Hf O Hf Hf O Hf O O O O O O Hf Hf O O O O O O Sr Eu Sr O Sr Sr Sr Eu O O Sr", "tags": "11011111001111111000010010000111011000100000100000101010101000101110011111122212122121211121221121222221222111211212211212111112221221221112221111111111111111111", "positions_angstrom": [[9.974, 1.687, 11.636], [1.44, 7.316, 18.481], [5.498, 1.942, 7.685], [4.65, 9.859, 10.995], [0.177, 2.7, 12.636], [3.55, 7.737, 9.819], [2.439, 6.658, 9.346], [1.29, 10.491, 14.17], [8.62, 5.064, 6.586], [3.021, 6.167, 7.892], [2.855, 0.943, 12.121], [9.006, 5.523, 11.865], [4.864, 8.39, 10.399], [6.986, 1.681, 12.626], [4.401, 5.304, 12.512], [8.556, 6.027, 13.425], [6.565, 5.48, 10.792], [2.45, 4.68, 5.683], [6.457, 4.384, 7.914], [3.416, 8.642, 6.146], [3.221, 0.674, 7.325], [8.418, 5.802, 9.068], [1.993, 8.897, 6.942], [6.089, 3.212, 6.863], [1.709, 5.136, 14.011], [8.752, 9.887, 7.208], [2.376, 6.126, 6.377], [6.188, 8.374, 7.697], [5.011, 3.895, 5.86], [3.822, 1.606, 9.806], [2.705, 4.999, 15.274], [4.232, 0.887, 11.22], [9.232, 0.253, 5.908], [8.05, 6.152, 10.609], [2.236, 10.708, 15.543], [0.744, 7.982, 7.469], [3.233, 3.182, 7.678], [9.786, 8.64, 7.38], [1.075, 7.589, 9.012], [7.53, 5.58, 7.701], [8.826, 3.444, 6.487], [0.48, 1.343, 7.526], [0.002, 1.269, 5.966], [3.533, 9.895, 5.116], [1.954, 5.702, 10.497], [3.462, 3.5, 6.079], [7.404, 2.807, 6.015], [4.726, 8.61, 7.08], [8.807, 0.345, 8.527], [3.287, 2.171, 5.172], [9.107, 7.588, 13.554], [3.953, 1.818, 8.227], [8.331, 1.594, 11.686], [2.821, 0.724, 5.719], [3.995, 4.08, 14.914], [9.991, 2.781, 5.559], [5.538, 1.633, 11.786], [9.069, 2.975, 8.029], [5.735, 5.968, 12.095], [6.768, 6.92, 7.279], [9.789, 1.638, 8.586], [0.836, 6.633, 6.539], [1.627, 10.366, 12.581], [7.237, 9.408, 7.034], [7.078, 0.344, 13.527], [10.331, 1.958, 10.054], [8.91, 5.218, 14.724], [3.229, 7.18, 5.465], [1.272, 0.677, 5.205], [8.2, 7.723, 10.902], [6.924, 3.078, 13.414], [6.03, 8.508, 9.292], [1.746, 4.679, 19.11], [9.516, 5.938, 19.888], [8.979, 2.496, 20.07], [10.227, 5.914, 23.629], [2.17, 5.919, 23.668], [7.738, 4.171, 21.86], [2.914, 5.918, 17.995], [1.022, 0.664, 23.249], [5.787, 10.298, 17.567], [10.264, 4.163, 21.671], [2.171, 9.413, 23.668], [7.681, 9.512, 16.081], [4.971, 5.925, 23.61], [10.079, 0.702, 19.584], [3.602, 9.418, 22.133], [10.457, 4.082, 19.546], [5.804, 10.181, 15.551], [3.732, 9.335, 20.038], [4.973, 2.425, 23.611], [0.837, 2.149, 19.162], [10.264, 7.665, 21.672], [5.013, 7.67, 21.651], [3.916, 7.783, 18.01], [9.535, 3.882, 17.783], [8.855, 5.921, 22.156], [4.191, 5.937, 19.896], [8.854, 2.421, 22.156], [1.022, 7.666, 23.25], [7.74, 7.673, 21.86], [6.263, 0.673, 23.243], [4.972, 9.423, 23.607], [2.479, 9.209, 18.324], [1.023, 4.165, 23.25], [2.484, 0.665, 21.85], [5.012, 4.168, 21.655], [6.891, 6.208, 13.262], [9.278, 8.056, 17.765], [4.253, 4.301, 17.855], [6.264, 4.172, 23.243], [8.698, 0.784, 18.094], [6.286, 9.566, 19.844], [7.412, 5.923, 23.673], [1.851, 4.459, 16.562], [2.486, 4.168, 21.853], [10.227, 9.422, 23.628], [5.839, 3.367, 15.06], [7.043, 4.476, 19.037], [2.174, 2.415, 23.668], [0.897, 9.647, 19.453], [6.264, 7.673, 23.24], [6.704, 7.52, 18.353], [1.498, 9.661, 16.579], [5.192, 7.821, 19.563], [10.257, 7.796, 19.474], [1.958, 1.736, 15.915], [3.603, 2.418, 22.136], [7.414, 2.424, 23.678], [7.736, 0.675, 21.861], [5.215, 4.002, 19.56], [7.412, 9.424, 23.674], [3.602, 5.92, 22.136], [4.94, 0.572, 19.411], [2.483, 7.668, 21.848], [8.854, 9.424, 22.154], [8.944, 9.38, 20.007], [3.677, 10.04, 15.226], [6.154, 2.127, 19.082], [5.011, 0.671, 21.654], [10.232, 2.415, 23.624], [10.262, 0.662, 21.669], [7.582, 9.368, 18.176], [7.851, 2.75, 18.221], [2.042, 8.855, 12.284], [5.402, 1.589, 15.295], [3.857, 2.428, 20.01], [3.344, 0.516, 18.139], [0.18, 0.179, 11.854], [7.154, 3.503, 16.486], [8.066, 5.86, 17.278], [7.244, 8.746, 12.843], [2.398, 3.931, 12.088], [5.736, 8.572, 14.342], [3.573, 7.786, 13.974], [0.228, 7.523, 11.438], [0.004, 3.441, 15.12], [2.585, 2.651, 17.91], [5.4, 7.594, 11.719], [3.193, 6.416, 15.923], [9.911, 8.887, 15.588]]}, "run_times": ["melt and quench of 2 cells with the learned potential PET-MAD, 64 runs (161 atoms): 1,931 to 5,747 s each on 4 vCPUs (AMD EPYC, Intel Xeon).", "r²SCAN relaxation in VASP, 128 runs (161 atoms): 1,063 to 5,224 s each on 16 vCPUs (AMD EPYC, Intel Xeon).", "HSE06 single point in VASP, 4 runs (161 atoms): 1,303 to 2,457 s each on 16 vCPUs (AMD EPYC, Intel Xeon)."]}